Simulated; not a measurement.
{"formula": "YAl3N4", "space_group": "Cm", "property": "a dopant's or impurity's charge states, levels and formation energy", "of": {"defect": "interstitial H"}, "series": ["Guests between the atoms in YAl3N4 (Cm)", "H between the atoms in different crystals"], "results": {"r²SCAN": {"method": {"name": "r²SCAN supercell at one k-point, searched from several starting structures in PBEsol, corrected for its size, and set against HSE06's band edges, with the energies of the states that are stable or nearly so from a larger supercell of 144 atoms", "program": "VASP 6.6.1 for the supercells and the alignment of the band edges, and our DFT code for the host's permittivities, gap in HSE06 and competing phases, with our own scripts for the search, the relaxations and the size correction", "known_error": "As it's run here, 10 levels of interstitial hydrogen were 0.07 eV from measured ones on average, or 25% of their mean depth, and mostly too deep. The tests of the method as it's run here weren't blind: the calculation, and our rules for which values count, were refined after results on those cases had been seen, though nothing was fitted to them. With earlier builds and no larger supercell, a blind test passed our mark on hydrogen in eight semiconductors, whose depths were 0.07 eV from measured ones on average (17% of the mean depth). In wide gaps hydrogen came out deep where a shallow state is also seen. Formation energies were checked only for 8 interstitial 3d metals in Si, and were 0.43 eV (16%) from measured ones on average, and mostly too low.", "formation_energies": "They are VASP's, all lowered by 0.02 eV, which is our DFT code's difference from it on single points at a charge of +1, each with its own elements. That is because VASP's PAW files here are lighter."}, "values": {"host_band_gap_in_HSE06_eV": 3.71, "stable_charges": [1, -1], "transition_levels": [{"charges": "+1/-1", "above_valence_band_eV": 2.98, "below_conduction_band_eV": 0.73}], "formation_energy_with_fermi_level_at_valence_band_top_eV": {"+1": -1.74, "-1": 4.21}, "formation_energy_with_fermi_level_in_mid_gap_eV": 0.11, "growth_for_these_energies": {"favours_the_defect": "most", "chemical_potentials_from_elements_at_0_K_eV": {"H": -0.71}, "in_equilibrium_with": ["H₂ gas at 1000 K and 1 bar"]}}, "bader_charges": {"method": "Bader's partition of r²SCAN's density in our DFT code, on VASP's structures and spins, in units of e. They are usually much smaller than formal charges.", "by_the_cell's_charge": {"+1": {"guest": 0.28, "nearest_neighbours": [{"element": "N", "count": 1, "mean_charge": -1.98, "in_the_perfect_crystal": -2.46}]}, "−1": {"guest": -0.76, "nearest_neighbours": [{"element": "Y", "count": 2, "mean_charge": 1.94, "in_the_perfect_crystal": 1.93}, {"element": "Al", "count": 1, "mean_charge": 2.49, "in_the_perfect_crystal": 2.49}]}}}, "second_code": {"method": "Our DFT code repeated the stable states in r²SCAN as single points on VASP's structures and spins, with its own PAW files and its own energies of the elements. It then searched each for a lower electronic state, with the spin free and the atoms held. The structures, the band edges, any change in a larger supercell and any hydrogen-like estimate are taken from the first calculation, so those aren't checked.", "levels_above_valence_band": {"(+1/−1)": {"VASP_eV": 2.98, "dft_eV": 2.99, "difference_as_percent_of_the_gap": 0.3}}, "formation_energy_from_the_elements_in_mid_gap": {"VASP_eV": -0.58, "dft_eV": -0.6, "difference_as_percent": -2.9}, "search_by_charge": {"+1": "It found no state more than 0.05 eV lower.", "−1": "It found no state more than 0.05 eV lower."}}}, "HSE06": {"method": {"name": "HSE06 supercell at one k-point, with the atoms relaxed from where r²SCAN left them after a search in PBEsol, and corrected for its size, with r²SCAN's changes of energy in a larger supercell of 144 atoms", "program": "Our DFT code, after the semilocal runs in VASP 6.6.1, with our own scripts for the search, the relaxations and the size correction", "known_error": "As it's run here, 10 levels of interstitial hydrogen were 0.06 eV from measured ones on average, or 23% of their mean depth. The tests of the method as it's run here weren't blind: the calculation, and our rules for which values count, were refined after results on those cases had been seen, though nothing was fitted to them. With an earlier build of VASP, no larger supercell and the atoms held, a blind test passed our mark on hydrogen in eight semiconductors, whose depths were 0.09 eV from measured ones on average (20% of the mean depth). In wide gaps hydrogen came out deep where a shallow state is also seen."}, "values": {"host_band_gap_eV": 3.73, "stable_charges": [1, -1], "transition_levels": [{"charges": "+1/-1", "above_valence_band_eV": 3.01, "below_conduction_band_eV": 0.72}]}}, "DD-RSH-CAM": {"method": {"name": "DD-RSH-CAM supercell at one k-point, with the atoms relaxed from where r²SCAN left them after a search in PBEsol, and corrected for its size, with r²SCAN's changes of energy in a larger supercell of 144 atoms", "program": "Our DFT code, after the semilocal runs in VASP 6.6.1, with our own scripts for the search, the relaxations and the size correction", "known_error": "As it's run here, 10 levels of interstitial hydrogen were 0.18 eV from measured ones on average, or 67% of their mean depth, and mostly too deep. We count that as a miss. The tests of the method as it's run here weren't blind: the calculation, and our rules for which values count, were refined after results on those cases had been seen, though nothing was fitted to them. With an earlier build of VASP, no larger supercell and the atoms held, a blind test passed our mark on hydrogen in eight semiconductors, whose depths were 0.13 eV from measured ones on average (29% of the mean depth). In wide gaps hydrogen came out deep where a shallow state is also seen."}, "values": {"host_band_gap_eV": 4.26, "stable_charges": [1, -1], "transition_levels": [{"charges": "+1/-1", "above_valence_band_eV": 3.57, "below_conduction_band_eV": 0.69}]}}}, "agreement": "The functionals r²SCAN, HSE06 and DD-RSH-CAM agree that this defect can turn positive (a donor level) or negative (an acceptor level), and that it is stable at a charge of +1 and −1. A level counts here however deep it is, and needn't dope the crystal. The one level that can be compared is (+1/−1): r²SCAN, HSE06 and DD-RSH-CAM put it 80%, 81% and 84% of the way up their gaps, and differ by 4% of the gap. These results aren't independent: the hybrids start from r²SCAN's structures and spins, or from each other's, and try no other charge, and r²SCAN takes HSE06's band edges.", "formation_energy_from_the_elements_in_mid_gap": {"about": "The guest comes from its element at 0 K, and any atom that it replaces returns to its own, so no compound limits their chemical potentials. The Fermi level is in the middle of HSE06's gap, and each method has its own lowest charge there. The elements have r²SCAN's structures and magnetic orders in each method, but for weak moments and moves worth under 0.05 eV, and any change that r²SCAN found in a larger supercell is added in each. Unless it's noted otherwise, the r²SCAN and rev-vdW-DF2 values are VASP's, shifted by our DFT code's difference from it on single points in r²SCAN. The HSE06 value comes from the same code and supercells as its levels, with no dispersion forces. The rev-vdW-DF2 value comes from single points in VASP on r²SCAN's structures and spins, at each charge within 0.5 eV of the lowest in r²SCAN. HSE06's and rev-vdW-DF2's formation energies haven't been checked against measurements.", "r²SCAN": {"program": "VASP, shifted towards our DFT code", "charge": 1, "energy_eV": -0.6}, "HSE06": {"program": "our DFT code", "charge": 1, "energy_eV": -0.67, "by_charge_with_fermi_level_at_valence_band_top_eV": {"+1": -2.54, "−1": 3.48}}, "rev-vdW-DF2": {"program": "VASP, shifted towards our DFT code", "charge": 1, "energy_eV": -0.27}, "agreement": {"on_the_sign": "they agree", "spread_eV": 0.4, "spread_as_percent_of_the_mean_size": 78}}, "explaining_quantities": {"about": "These are for the first supercell, and the charges that came out stable, except those whose energy is only an estimate. Each functional relaxes from the last one's structure, and stops once it's predicted to gain under 8 meV more (16 in r²SCAN, after its first step), so distances may be a few hundredths of an Å off its own minimum, or still the last one's. One k-point can split bonds that should be equal, by as much as 6% for a soft centre in a narrow gap, and so a splitting of that size doesn't show a real distortion. A guest's move off its site may be false too. Orbitals are Kohn–Sham ones at the supercell's one k-point, which misses the band edges, and count from that functional's own valence-band top with no correction for the cell's charge, so they aren't transition levels. The nearest atoms needn't all be bonded.", "host_band_edges_on_r²SCAN's_structure_with_the_mean_potentials_aligned": {"r²SCAN": {"valence_band_top_eV": 0.0, "conduction_band_bottom_eV": 2.99}, "HSE06": {"valence_band_top_eV": -0.67, "conduction_band_bottom_eV": 3.04}}, "host_static_permittivity_in_r²SCAN_principal_values": [9.7, 9.8, 11.6], "r²SCAN": {"moments_and_shares": "within VASP's atomic spheres", "by_charge": {"+1": {"nearest_atoms_Å": {"N": [1.03], "Al": [2.36, 2.38, 2.44]}, "largest_move_of_a_host_atom_Å": 0.99, "the_cell's_moment_μB": 0, "highest_filled_orbital": {"eV": -0.12, "percent_on_the_guest": 0}, "lowest_empty_orbital": {"eV": 3.64, "percent_on_the_guest": 1}}, "-1": {"nearest_atoms_Å": {"Al": [1.76], "Y": [2.06, 2.06], "N": [2.37]}, "largest_move_of_a_host_atom_Å": 0.17, "the_cell's_moment_μB": 0, "highest_filled_orbital": {"eV": 0.35, "percent_on_the_guest": 16}, "lowest_empty_orbital": {"eV": 3.83, "percent_on_the_guest": 0}}}}, "HSE06": {"moments_and_shares": "Hirshfeld's and Voronoi's, in our DFT code", "by_charge": {"+1": {"nearest_atoms_Å": {"N": [1.02], "Al": [2.36, 2.4, 2.44]}, "largest_move_of_a_host_atom_Å": 0.99, "the_cell's_moment_μB": 0, "highest_filled_orbital": {"eV": -0.13, "percent_on_the_guest": 0}, "lowest_empty_orbital": {"eV": 4.42, "percent_on_the_guest": 4}}, "-1": {"nearest_atoms_Å": {"Al": [1.77], "Y": [2.07, 2.07], "N": [2.36]}, "largest_move_of_a_host_atom_Å": 0.18, "the_cell's_moment_μB": 0, "highest_filled_orbital": {"eV": 0.43, "percent_on_the_guest": 26}, "lowest_empty_orbital": {"eV": 4.6, "percent_on_the_guest": 0}}}}, "DD-RSH-CAM": {"moments_and_shares": "Hirshfeld's and Voronoi's, in our DFT code", "by_charge": {"+1": {"nearest_atoms_Å": {"N": [1.01], "Al": [2.35, 2.43, 2.43]}, "largest_move_of_a_host_atom_Å": 1.0, "the_cell's_moment_μB": 0, "highest_filled_orbital": {"eV": -0.13, "percent_on_the_guest": 0}, "lowest_empty_orbital": {"eV": 5.03, "percent_on_the_guest": 4}}, "-1": {"nearest_atoms_Å": {"Al": [1.77], "Y": [2.07, 2.07], "N": [2.36]}, "largest_move_of_a_host_atom_Å": 0.17, "the_cell's_moment_μB": 0, "highest_filled_orbital": {"eV": 0.47, "percent_on_the_guest": 27}, "lowest_empty_orbital": {"eV": 5.21, "percent_on_the_guest": 0}}}}}, "structure": {"host": {"relaxed_in": "r²SCAN", "relaxed_by": "our DFT code", "cell": {"a": 11.845, "b": 3.271, "c": 5.736, "beta": 118.34}, "sites": [["Y", "2a", 0, 0, 0], ["Al", "2a", 0.2359, 0, 0.8852], ["Al", "2a", 0.4979, 0, 0.4855], ["Al", "2a", 0.7508, 0, 0.414], ["N", "2a", 0.053, 0, 0.6809], ["N", "2a", 0.3036, 0, 0.2896], ["N", "2a", 0.5731, 0, 0.2669], ["N", "2a", 0.7878, 0, 0.784]], "starting_structure": "an ordered model of a disordered alloy, made by putting other elements into a structure from the Materials Project or the Crystallography Open Database and relaxing it with the learned potential PET-OMat"}, "defect_in_r²SCAN": {"supercell_vectors_Å": [[0.0, -9.812, 0.0], [9.133, 0.0, 5.029], [-8.634, -4.906, 5.067]], "the_16_nearest_atoms_from_the_guest_by_charge_Å": {"+1": [["N", -0.98, -0.03, -0.32], ["Al", -0.46, -0.04, -2.31], ["Al", 1.97, -0.04, 1.34], ["Al", -1.74, 1.64, 0.48], ["Al", -1.73, -1.71, 0.48], ["N", 2.76, -0.04, -0.27], ["N", 1.34, 1.62, 1.9], ["N", 1.34, -1.7, 1.9], ["N", 0.48, 1.57, -2.69], ["N", 0.48, -1.65, -2.7], ["N", -0.67, 3.21, -0.12], ["Y", 2.41, 1.58, -1.59], ["Y", 2.41, -1.66, -1.59], ["N", -0.67, -3.29, -0.12], ["Al", 1.13, 3.22, 0.87], ["N", -2.21, 1.6, 2.33]], "-1": [["Al", 1.35, 0.0, -1.12], ["Y", 0.1, -1.61, 1.29], ["Y", 0.1, 1.61, 1.29], ["N", -0.37, 0.0, -2.34], ["N", 1.67, -1.72, -0.26], ["N", 1.67, 1.72, -0.26], ["N", -1.88, -1.67, 0.26], ["N", -1.88, 1.68, 0.26], ["Al", -1.28, -1.62, -1.6], ["Al", -1.28, 1.63, -1.6], ["N", 0.25, 0.0, 2.7], ["Al", -2.7, 0.0, 0.77], ["N", 2.89, 0.0, -2.28], ["Al", 3.23, -1.65, 0.78], ["Al", 3.24, 1.66, 0.78], ["Al", 1.5, -3.29, -1.25]]}}}, "notes": {"on all the methods": ["Charges from +1 to −1 were calculated, in a supercell of 72 atoms whose images lie 9.8 Å apart. There, at one mean-value k-point, away from Γ, VASP relaxed 62 defect structures with PBEsol, and then, with r²SCAN, the best at each charge that the defect held. A relaxation stops, often at its first step in the second functional, once it is predicted to gain under 4 meV more in the first or 8 meV in the second (16 after its first step), and that gain is counted. One that runs out of steps may have up to 50 meV left. The size correction (after Kumagai and Oba) uses a static permittivity of 9.7 to 11.6 by axis. Of the structures in PBEsol, 24 began from random places, at charges of +1 and −1. Where PBEsol left other forms near the best there, the lowest few were relaxed in r²SCAN too. Last, four in PBEsol began from the best structure of a nearby charge. That stage found no clearly lower state that is counted.", "Only its likeliest places and some random ones were calculated, so a lower one may have been missed.", "Only the nearest neighbours are listed, so longer bonds may be left out.", "Every value leaves out spin–orbit coupling, which in r²SCAN hardly changes the host's gap.", "The host was relaxed with its symmetry kept. On a coarser k-mesh that both codes took, VASP's gap with the supercell's PAW files differs from our DFT code's in HSE06 by −0.021 eV (−0.6%), and in DD-RSH-CAM by −0.032 eV (−0.8%).", "DD-RSH-CAM's share of exact exchange comes from the electronic permittivity in r²SCAN, and wasn't made self-consistent. Fitted to the screening in the random-phase approximation on r²SCAN's bands, its inverse range is 1.39 Å⁻¹.", "The search can still miss a lower structure. In 91 settled defects of a random sample, twelve further random starting structures at each charge that they held lowered the least energy at some Fermi level by over 0.1 eV in 11, in r²SCAN's first supercell. The median of those falls was 0.4 eV (17% of the gap), and the largest 1.9 eV. Counting unstable charges too, 27 of 424 states fell by over 0.1 eV. This record's values include no such further random structures.", "To scale any error here, 0.1 eV is 2.7% of this crystal's gap in HSE06. The tests and other runs of ours that the methods' notes cite mostly used earlier builds of the programs."], "on r²SCAN": ["Aligned by the mean electrostatic potential, HSE06's valence-band top lies 0.67 eV below r²SCAN's, and its conduction-band bottom 0.05 eV above r²SCAN's, whose gap is 2.99 eV with the supercell's settings. Unless it is said below, a deep level stays put while those edges move, so its depth changes by that edge's shift.", "With r²SCAN, VASP also relaxed the states that are stable or nearly so in a larger supercell, of 144 atoms whose images lie 12.4 Å apart, and corrected them likewise. That changed their energies by −0.04 eV at +1, −0.08 eV at 0 and 0.00 eV at −1. The results include those changes, while the structures are the first cell's. Any other charge takes the change of the nearest one that was repeated. Counting from the valence-band top, the first cell alone gave (+1/−1) at 2.96 eV.", "The level (+1/−1) takes more than one electron at once (negative U), and there the charge 0 lies 0.69 eV higher by a hydrogen-like estimate.", "At a charge of +1, it has 1 N at 1.03 Å, and one Al atom has moved 1.0 Å away from it. At a charge of −1, it has 1 Al at 1.76 Å and 2 Y at 2.06 Å.", "H₂ is taken as no richer than at 1000 K and 1 bar, and all else is at 0 K. With the Fermi level less than 1.74 eV above the valence-band top its energy is below zero, so it would form until it had pushed the Fermi level back.", "HSE06 often makes so wide a gap too narrow, by a few tenths of an eV or, in the widest, by over 2 eV, so levels may lie further from one edge or both than is given, and one just inside the true gap may be missed. The edges' error also passes into the formation energies of charged states, and of those with a shallow or localised carrier.", "The chemical potentials rest on energies at 0 K in r²SCAN, by our DFT code, of the elements, the host and any competing phases, each relaxed within its symmetry and searched for lower magnetic states in small cells. Those phases were picked from lists of known and predicted crystals by earlier calculations and learned potentials' estimates, so one may have been missed. Unmeasured cells that seem to be only the host with a little of the guest weren't counted."], "on HSE06": ["Our DFT code then relaxed the perfect cell and three of the defect's structures in HSE06, on the same lattice. The perfect cell's atoms moved by up to 0.01 Å, which gained 0.02 eV, and the defect's structures were given the same moves beforehand. The valence-band top and the gap of 3.73 eV are HSE06's by our DFT code for the crystal's own cell, whose atoms were relaxed likewise, but on a k-mesh and with its symmetry kept. That widened the gap by 0.02 eV.", "At each structure's end our DFT code searched for a lower electronic state, with the net spin free. The atoms were held in that search, so it can miss a state that is lower only once they have moved. For the states that count it found none more than 0.03 eV lower.", "With r²SCAN, VASP also relaxed the states that are stable or nearly so in a larger supercell, of 144 atoms whose images lie 12.4 Å apart, and corrected them likewise. That changed their energies by −0.04 eV at +1, −0.08 eV at 0 and 0.00 eV at −1. HSE06 wasn't run in that cell, and its energies at those charges are given the same changes. Any other charge takes the change of the nearest one that was repeated.", "As the Fermi level rises through the gap, the defect's charge goes from +1 to −1. (+1/−1) lies 3.01 eV above the valence-band top and 0.72 eV below the conduction-band bottom. It takes more than one electron at once (negative U), and there the charge 0 lies 0.69 eV higher by a hydrogen-like estimate.", "Counting from the valence-band top, the study from r²SCAN's energies, in HSE06's gap of 3.71 eV on r²SCAN's structure, has (+1/−1) at 2.98 eV.", "At a charge of +1, it has 1 N at 1.02 Å, and one Al atom has moved 1.0 Å away from it. At a charge of −1, it has 1 Al at 1.77 Å and 2 Y at 2.07 Å.", "The defect's own relaxation in HSE06 gained 0.01 eV at +1, 0.02 eV at 0 and 0.01 eV at −1.", "From H₂ gas at 1000 K and 1 bar, whatever else that would form, H⁺ costs −1.83 eV with the Fermi level at the valence-band top.", "HSE06 often makes so wide a gap too narrow, by a few tenths of an eV or, in the widest, by over 2 eV, so levels may lie further from one edge or both than is given, and one just inside the true gap may be missed."], "on DD-RSH-CAM": ["Our DFT code then relaxed the perfect cell and three of the defect's structures in DD-RSH-CAM, on the same lattice. The perfect cell's atoms moved by up to 0.01 Å, which gained 0.03 eV, and the defect's structures were given the same moves beforehand. The valence-band top and the gap of 4.26 eV are DD-RSH-CAM's by our DFT code for the crystal's own cell, whose atoms were relaxed likewise, but on a k-mesh and with its symmetry kept. That widened the gap by 0.04 eV. DD-RSH-CAM's share of exact exchange falls from 100% at short range to 20% at long range, which is the inverse of the crystal's electronic permittivity, and is half way between at 0.3 Å.", "At each structure's end our DFT code searched for a lower electronic state, with the net spin free. The atoms were held in that search, so it can miss a state that is lower only once they have moved. For the states that count it found none more than 0.03 eV lower.", "With r²SCAN, VASP also relaxed the states that are stable or nearly so in a larger supercell, of 144 atoms whose images lie 12.4 Å apart, and corrected them likewise. That changed their energies by −0.04 eV at +1, −0.08 eV at 0 and 0.00 eV at −1. DD-RSH-CAM wasn't run in that cell, and its energies at those charges are given the same changes. Any other charge takes the change of the nearest one that was repeated.", "As the Fermi level rises through the gap, the defect's charge goes from +1 to −1. (+1/−1) lies 3.57 eV above the valence-band top and 0.69 eV below the conduction-band bottom. It takes more than one electron at once (negative U), and there the charge 0 lies 0.65 eV higher by a hydrogen-like estimate.", "Counting from the valence-band top, the study from r²SCAN's energies, in HSE06's gap of 3.7 eV, has (+1/−1) at 2.98 eV. That puts (+1/−1) 0.73 eV below HSE06's conduction-band bottom.", "At a charge of +1, it has 1 N at 1.01 Å, and one Al atom has moved 1.0 Å away from it. At a charge of −1, it has 1 Al at 1.77 Å and 2 Y at 2.07 Å.", "The defect's own relaxation in DD-RSH-CAM gained 0.02 eV at +1, 0.03 eV at 0 and 0.01 eV at −1.", "From H₂ gas at 1000 K and 1 bar, whatever else that would form, H⁺ costs −2.51 eV with the Fermi level at the valence-band top."]}, "run_times": ["HSE06 single point, with a search for lower states, in our DFT code (72 atoms): 175 s on 8 vCPUs (AMD EPYC).", "HSE06 relaxation, with a search for lower states, in our DFT code, 4 runs (72 to 73 atoms): 117 to 857 s each on 8 vCPUs (AMD EPYC, Intel Xeon).", "HSE06 band edges of the host in our DFT code (8 atoms): 15 s on 16 vCPUs (AMD EPYC).", "HSE06 relaxation of the host's own cell in our DFT code (8 atoms): 34 s on 8 vCPUs (AMD EPYC).", "HSE06 band edges of the host in our DFT code (8 atoms): 35 s on 8 vCPUs (Intel Xeon).", "DD-RSH-CAM single point, with a search for lower states, in our DFT code (72 atoms): 261 s on 8 vCPUs (AMD EPYC).", "DD-RSH-CAM relaxation, with a search for lower states, in our DFT code, 4 runs (72 to 73 atoms): 179 to 1,717 s each on 8 vCPUs (AMD EPYC, Intel Xeon).", "DD-RSH-CAM band edges of the host in our DFT code (8 atoms): 25 s on 16 vCPUs (AMD EPYC).", "DD-RSH-CAM relaxation of the host's own cell in our DFT code (8 atoms): 42 s on 8 vCPUs (AMD EPYC).", "DD-RSH-CAM band edges of the host in our DFT code (8 atoms): 39 s on 8 vCPUs (AMD EPYC).", "HSE06 single point of a reference in our DFT code (2 atoms): 5 s on 8 vCPUs (AMD EPYC).", "DD-RSH-CAM single point of a reference in our DFT code (2 atoms): 18 s on 8 vCPUs (Intel Xeon).", "r²SCAN single point, with a search for lower states, in our DFT code, 3 runs (72 to 73 atoms): 29 to 90 s each on 8 vCPUs (AMD EPYC, Intel Xeon).", "r²SCAN single point of a reference in our DFT code (2 atoms): 4 s on 8 vCPUs (AMD EPYC)."]}